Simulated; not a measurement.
{"formula": "KBiGeTe3", "space_group": "P3m1", "property": "electric field gradients and quadrupole couplings", "method": {"name": "r²SCAN+rVV10", "program": "dft", "known_error": "In our tests on 74 crystals, 83 quadrupole couplings of various elements lay typically 10% from the measured ones, and within 25% four times in five, though small ones can be far off."}, "notes": ["The gradients are for atoms at rest. Vzz is the tensor's principal value of largest size. A coupling is the size of eQVzz/h, for the isotope's tabulated quadrupole moment Q (Stone, IAEA, INDC(NDS)-0833, 2021, and for Bi arXiv:2503.19488). A site's number counts its element's sites in the structure's order. The gradients are calculated with harder PAW data than usual, which can change the gradients at elements other than Bi by about a tenth.", "Spin–orbit coupling is left out, which can move the gradients at and beside Bi and Te. In our tests it moved some heavy elements' by next to nothing, and Bi's in Bi₂Se₃ by over half.", "The remaining notes are on the crystal's structure and ground state.", "The ground state's two gaps alone don't show whether spin–orbit coupling has inverted the bands.", "Without spin–orbit coupling, the gap in r²SCAN+rVV10 of a compound of Pb, Bi or Po can be far wider than the real one, as it is in PbTe and Bi₂Te₃.", "With spin–orbit coupling a gap in r²SCAN+rVV10 is usually too narrow, unless the bands are inverted, so it needn't be nearer the real one than the gap without."], "values": {"sites": {"K": {"Vzz_1e21_V_per_m2": -1.14, "asymmetry": 0.0, "isotope": "39K", "quadrupole_coupling_size_MHz": 1.66, "highest_NQR_line_MHz": 0.828}, "Bi": {"Vzz_1e21_V_per_m2": 4.21, "asymmetry": 0.0, "Vzz_axis": "along c", "isotope": "209Bi", "quadrupole_coupling_size_MHz": 43.0, "highest_NQR_line_MHz": 7.16}, "Ge": {"Vzz_1e21_V_per_m2": -0.34, "asymmetry": 0.0, "isotope": "73Ge", "quadrupole_coupling_size_MHz": 1.61, "highest_NQR_line_MHz": 0.269}, "Te1": {"Vzz_1e21_V_per_m2": 2.85, "asymmetry": 0.0}, "Te2": {"Vzz_1e21_V_per_m2": -13.8, "asymmetry": 0.0}, "Te3": {"Vzz_1e21_V_per_m2": 1.41, "asymmetry": 0.0}}}, "structure": {"cell": {"a": 4.393, "c": 11.84}, "sites": [["K", "1a", 0, 0, 0], ["Bi", "1b", "1/3", "2/3", 0.3575], ["Ge", "1c", "2/3", "1/3", 0.6764], ["Te", "1a", 0, 0, 0.5131], ["Te", "1b", "1/3", "2/3", 0.7967], ["Te", "1c", "2/3", "1/3", 0.2017]], "relaxed_in": "r²SCAN+rVV10", "starting_structure": "a calculated one, made by putting other elements into a structure from the Materials Project or the Crystallography Open Database and relaxing it with the learned potential PET-OMat"}, "ground_state": {"method": "r²SCAN+rVV10", "program": "dft", "energy_above_hull_meV_per_atom": 35, "magnetic_order": "none"}, "notes_on_the_results": {"notes": ["By Löwdin's projections, Bi's p orbital along the axis of Vzz holds 0.84 electrons, and the two across it 0.86 each on average. These counts move charge from anions to cations, so they compare only between sites with like neighbours, and to about 0.03 electron. In our tests an imbalance of under 0.2 electron followed the gradient poorly."]}, "run_times": {"this_property": ["r²SCAN+rVV10 single point with electric field gradients (6 atoms, 243 k-points, 800 eV cutoff): 64 s on 4 vCPUs (Intel Xeon).", "r²SCAN+rVV10 single point (6 atoms, 243 k-points): 36 s on 4 vCPUs (Intel Xeon).", "Together these used 6.7 vCPU-minutes."]}}